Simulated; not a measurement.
{"formula": "K3H2Br", "space_group": "P-3m1", "property": "electric field gradients and quadrupole couplings", "method": {"name": "r²SCAN+rVV10", "program": "dft", "known_error": "In our tests on 74 crystals, 83 quadrupole couplings of various elements lay typically 10% from the measured ones, and within 25% four times in five, though small ones can be far off."}, "notes": ["The gradients are for atoms at rest. Vzz is the tensor's principal value of largest size. A coupling is the size of eQVzz/h, for the isotope's tabulated quadrupole moment Q (Stone, IAEA, INDC(NDS)-0833, 2021). A site's number counts its element's sites in the structure's order.", "Our tests had no ²H.", "The remaining notes are on the crystal's structure and ground state.", "The gap in r²SCAN+rVV10 is typically 20 to 30% too narrow, by our tests."], "values": {"sites": {"K1": {"Vzz_1e21_V_per_m2": 0.96, "asymmetry": 0.0, "isotope": "39K", "quadrupole_coupling_size_MHz": 1.41, "highest_NQR_line_MHz": 0.703}, "K2": {"Vzz_1e21_V_per_m2": -0.28, "asymmetry": 0.0, "isotope": "39K", "quadrupole_coupling_size_MHz": 0.402, "highest_NQR_line_MHz": 0.201}, "H": {"Vzz_1e21_V_per_m2": -0.019, "asymmetry": 0.0, "isotope": "2H", "quadrupole_coupling_size_MHz": 0.0013, "highest_NQR_line_MHz": 0.001}, "Br": {"Vzz_1e21_V_per_m2": 5.04, "asymmetry": 0.0, "Vzz_axis": "along c", "isotope": "79Br", "quadrupole_coupling_size_MHz": 37.6, "highest_NQR_line_MHz": 18.8}}}, "structure": {"cell": {"a": 4.216, "c": 10.39}, "sites": [["K", "1a", 0, 0, 0], ["K", "2d", "1/3", "2/3", 0.3006], ["H", "2d", "1/3", "2/3", 0.8499], ["Br", "1b", 0, 0, 0.5]], "relaxed_in": "r²SCAN+rVV10", "starting_structure": "a calculated one from the Open Quantum Materials Database"}, "ground_state": {"method": "r²SCAN+rVV10", "program": "dft", "energy_above_hull_meV_per_atom": 26, "magnetic_order": "none"}, "notes_on_the_results": {"notes": ["By Löwdin's projections, Br's p orbital along the axis of Vzz holds 1.91 electrons, and the two across it 1.94 each on average. These counts move charge from anions to cations, so they compare only between sites with like neighbours, and to about 0.03 electron. In our tests an imbalance of under 0.2 electron followed the gradient poorly."]}, "run_times": {"this_property": ["r²SCAN+rVV10 single point with electric field gradients (6 atoms, 243 k-points): 12 s on 4 vCPUs (Intel Xeon).", "r²SCAN+rVV10 single point (6 atoms, 243 k-points): 9 s on 4 vCPUs (Intel Xeon).", "Together these used 84 vCPU-seconds."]}}